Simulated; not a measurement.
{"formula": "C6H6AgNO3S", "space_group": "P2_1/c", "property": "refractive index and optical absorption", "method": {"name": "r²SCAN+rVV10 by independent particles, moved to HSE06's gap, without excitons, local fields, phonons or spin–orbit coupling", "program": "dft", "known_error": "In our tests on 54 crystals with direct gaps over 1.2 eV, it missed the refractive index measured below the gap by 3% on average, while Abbe numbers were about a quarter too high, and absorption near the edge was often only half the measured."}, "notes": ["Local fields, which are strong in a molecule or a molecular ion, would lower the index most along its bonds, and can halve the birefringence, though they hardly changed a carbonate's.", "Coordinates of k are in the reciprocal axes of the conventional cell.", "The remaining notes are on the crystal's structure and ground state.", "r²SCAN+rVV10 puts Cu's and Ag's filled d levels too high, so such a compound's gap is typically 0.6 to 1.1 eV too narrow, and can close."], "values": {"refractive_index_at_long_wavelengths": 1.81, "electronic_permittivity": 3.27, "refractive_index_at_589_nm": 1.85, "refractive_index_at_589_nm_by_polarisation": {"along b": 1.7, "at 11° from c": 1.82, "at 22° from a": 2.02}, "birefringence_at_long_wavelengths": 0.27, "birefringence_at_589_nm": 0.318, "abbe_number": 24, "onset_of_direct_absorption_at_1_per_μm_eV": 4.46, "onset_above_band_gap_eV": 0.23, "onset_of_direct_absorption_at_10_per_μm_eV": 4.57, "direct_absorption_at_589_nm_per_μm": 0, "efficiency_of_an_ideal_solar_cell_0.5_μm_thick_by_direct_absorption_percent": 0.0}, "structure": {"cell": {"a": 9.104, "b": 8.778, "c": 9.383, "beta": 100.9}, "sites": [["Ag", "4e", 0.0398, 0.2173, 0.1153], ["C", "4e", 0.3257, 0.093, 0.6258], ["C", "4e", 0.3716, 0.615, 0.7571], ["C", "4e", 0.3812, 0.0334, 0.7633], ["C", "4e", 0.4224, 0.1648, 0.5476], ["C", "4e", 0.4265, 0.676, 0.8941], ["C", "4e", 0.4674, 0.5433, 0.6793], ["O", "4e", 0.1067, 0.5046, 0.7608], ["O", "4e", 0.1247, 0.7263, 0.2069], ["O", "4e", 0.1652, 0.5822, 0.5285], ["N", "4e", 0.1712, 0.0803, 0.5673], ["H", "4e", 0.127, -0.0101, 0.613], ["H", "4e", 0.1519, 0.0657, 0.4573], ["H", "4e", 0.3053, 0.522, 0.3231], ["H", "4e", 0.3513, 0.7319, 0.9546], ["H", "4e", 0.3789, 0.2103, 0.4403], ["H", "4e", 0.4221, 0.4945, 0.5744], ["S", "4e", 0.1792, 0.6202, 0.6827]], "relaxed_in": "r²SCAN+rVV10", "starting_structure": "a measured one from the Crystallography Open Database"}, "ground_state": {"method": "r²SCAN+rVV10", "program": "dft", "energy_above_hull_meV_per_atom": 235, "magnetic_order": "none"}, "notes_on_the_results": {"notes": ["Every transition is moved up by 0.89 eV, which makes the least direct gap 4.24 eV, as in HSE06. That is also its band gap, to within 0.02 eV.", "The transition across r²SCAN+rVV10's least direct gap, at a point near k = (0.24, 0, −0.08), is weak: its Kane energy 2|p|²/m is 0.02 eV, as a mean over polarisations. The first transition at that point whose mean Kane energy is 1 eV or more lies 0.36 eV higher.", "Some polarisation reaches 1 per μm at 4.44 eV, and at 4.54 eV all of them do, a spread of 0.11 eV. The first polarisation lies at 39° from a and the last at 33° from c, 86° apart.", "Up to 11 eV, the mean ε₂, smoothed by 0.1 eV, has peaks of 3.4 at 5.0 eV, 5.4 at 6.2 eV and 1.8 at 8.9 eV.", "The onsets share the error of HSE06's gap. In our tests on crystals other than halides to which it gave 4 to 6 eV, HSE06 missed 14 measured band gaps by 0.4 eV on average, nearly always too narrow, and 28 edges of absorption by as much, either way."]}, "run_times": {"this_property": ["HSE06 single point with band energies (72 atoms, 8 k-points, bands at 5 k-points): 34 s on 32 vCPUs (AMD EPYC).", "r²SCAN+rVV10 single point with independent-particle optics (72 atoms, 24 k-points, 12-point k-mesh for the optics, 332 bands, k·p interpolation between the k-points): 50 s on 16 vCPUs (AMD EPYC).", "r²SCAN+rVV10 single point with independent-particle optics (72 atoms, 24 k-points, 1 k-point for the optics, 102 empty bands): 43 s on 16 vCPUs (AMD EPYC).", "Together these used 43 vCPU-minutes."]}}